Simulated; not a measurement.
{"formula": "NaLa2RuO6", "space_group": "P2_1/c", "property": "refractive index and optical absorption", "method": {"name": "r²SCAN by independent particles, moved to HSE06's gap, without excitons, local fields, phonons or spin–orbit coupling", "program": "dft", "known_error": "We have no test on magnets, and in our tests on 54 other crystals with direct gaps over 1.2 eV, it missed the refractive index measured below the gap by 3% on average."}, "notes": ["In a magnet one shift for all transitions is crude, and those within an ion's own shell, which colour many such crystals, are missing. r²SCAN misplaces the f levels of La, so the transitions from or to them are unreliable.", "The onsets share the error of HSE06's gap. In our one test on a magnet of a 4d or 5d metal HSE06's gap was about 2 eV wider than the measured one, and in 44 magnetic insulators of 3d metals it missed by 0.7 eV on average.", "Coordinates of k are in the reciprocal axes of the conventional cell.", "The remaining notes are on the crystal's structure and ground state.", "r²SCAN can choose the wrong magnetic order, or give one to a crystal that really has none."], "caution": "The crystal's structure or ground state is in some doubt; see the notes after the results.", "values": {"refractive_index_at_long_wavelengths": 2.22, "electronic_permittivity": 4.92, "refractive_index_at_589_nm": 2.33, "refractive_index_at_589_nm_by_polarisation": {"at 4° from c": 2.28, "along b": 2.34, "nearly perpendicular to the bc plane": 2.35}, "birefringence_at_long_wavelengths": 0.05, "birefringence_at_589_nm": 0.068, "abbe_number": 12, "onset_of_direct_absorption_at_1_per_μm_eV": 2.86, "onset_above_band_gap_eV": 0.13, "onset_of_direct_absorption_at_10_per_μm_eV": 3.04, "direct_absorption_at_589_nm_per_μm": 0, "efficiency_of_an_ideal_solar_cell_0.5_μm_thick_by_direct_absorption_percent": 5.3}, "structure": {"cell": {"a": 5.604, "b": 5.929, "c": 9.745, "beta": 124.61}, "sites": [["Na", "2a", 0, 0, 0], ["La", "4e", 0.2317, 0.0641, 0.7476], ["Ru", "2d", 0.5, 0, 0.5], ["O", "4e", 0.1657, 0.1759, 0.4518], ["O", "4e", 0.2692, 0.7221, 0.4393], ["O", "4e", 0.3748, 0.041, 0.2693]], "relaxed_in": "r²SCAN", "starting_structure": "a measured one from the Crystallography Open Database"}, "ground_state": {"method": "r²SCAN", "program": "dft", "energy_above_hull_meV_per_atom": 0, "magnetic_order": "antiferromagnetic"}, "notes_on_the_results": {"notes": ["Every transition is moved up by 1.29 eV, which makes the least direct gap 2.82 eV, as in HSE06. The band gap in HSE06 is 2.73 eV, and without phonons nothing is absorbed between the two.", "The transition across r²SCAN's least direct gap, at the zone-boundary point k = (0.5, 0.5, 0), is weak: its Kane energy 2|p|²/m is 0.02 eV, as a mean over polarisations. No transition at that point up to 3.0 eV higher has a mean Kane energy of 1 eV.", "Some polarisation reaches 1 per μm at 2.83 eV, and at 2.95 eV all of them do, a spread of 0.12 eV. The first polarisation lies at 60° from c and the last at 23° from c, 84° apart.", "Up to 10 eV, the mean ε₂, smoothed, has 5 peaks, of which the lowest in energy and the most prominent are 1.8 at 3.1 eV, 5.2 at 4.2 eV, 5.3 at 7.4 eV and 5.7 at 8.7 eV.", "Sunlight (AM1.5G) offers 3.7 mA/cm² above the band gap of 2.73 eV, of which a film 500 nm thick on a mirror, with no reflection at its front, absorbs 2.4 by direct transitions. With only the radiative loss of a perfect absorber with that gap, a film's efficiency would be 5.3%.", "The remaining notes are on the crystal's structure and ground state.", "Without a U, the gap in r²SCAN of a compound with moments on an open d shell can be several times too narrow.", "The ground state leaves out spin–orbit coupling, which is strong on Ru, and can change or remove the moments, and with them the order and any gap."]}, "run_times": {"this_property": ["HSE06 single point with band energies (20 atoms, 36 k-points, bands at 6 k-points, spin-polarised): 43 s on 16 vCPUs (AMD EPYC 9R45).", "r²SCAN single point with independent-particle optics, 2 runs (20 atoms, 150 k-points, spin-polarised): 61 s (1 k-point for the optics, 87 empty bands) and 23 min (117 empty bands) on 16 vCPUs (AMD EPYC).", "Together these used 6.7 vCPU-hours."]}}